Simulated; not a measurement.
{"material": "amorphous Ta₅₄Al₂₉Bi₉Ti₈ oxide", "family": "optical oxide films and glasses", "design": {"base": "Ta", "second": "Al", "second_percent": 29, "third": "Ti", "third_percent": 8, "fourth": "Bi", "fourth_percent": 9}, "nominal_atomic_percent": {"Al": 9.42, "Bi": 2.92, "O": 67.53, "Ta": 17.53, "Ti": 2.6}, "method": "One cell of this glass, which learned potentials quenched from the melt and DFT then relaxed. One cell's values scatter about the glass's. Springs kept the hot anions from pairing. So fast a quench leaves more disorder than a real glass has, and the composition may really crystallise or unmix. VASP then calculated the cells in r²SCAN+rVV10 at one k-point, without spin. A cell counts as relaxed if no force is over 0.15 eV/Å. A learned potential proposes how the ions follow a strain or a field, and directions in which it slides are pinned. That can leave one cell's modulus a fifth too high. The moduli are Voigt's averages, an upper bound. Neighbours are counted within 1.32 times the cation's usual distance to its three nearest anions, and their means are over the cations. The mean bond length averages each kind of bond's median. The formation energy is from the elements' crystals and molecules, whose runs had their own cutoff and k-meshes, with no correction. The electrons' responses are plain r²SCAN's. The spectrum is of independent electrons on a finer mesh, with the empty bands raised by HSE06's shift. Tauc's line is fitted where α is 30,000 to 200,000 per cm, and no gap is given where it ends well below the cells' lowest transitions. The index is at 633 nm, from ε∞ in a finite field, with that spectrum's dispersion.", "check_against_measurements": {"summary": "Against measurements on dense films and bulk glasses of oxides and oxynitrides, this method's mean error, and its root-mean-square error in a change, were: density 1% low and 5% (45 cases); Young's modulus 18% low and 21% (29 cases); index 1% high and 3% (34 cases); dielectric constant κ 3% low and 37% (76 cases); Tauc gap 13% low and 23% (31 cases, and 1 with no value). Over amorphous materials of all sorts, they were 1% high and 2% for 50 bond lengths, and 1% high and 13% for 53 coordination numbers. No formation energy or thermal conductivity was compared.", "properties": {"density": {"bar": "met", "least_change_taken_as_resolved": "12%"}, "Young's modulus": {"bar": "missed, with an error in a change of 21% (23% among films), against a bar of 11% and 64% for predicting no change", "least_change_taken_as_resolved": "26%"}, "refractive index": {"bar": "missed, with an error in a change of 4.1% among films, against a bar of 3.5% and 19% for predicting no change", "least_change_taken_as_resolved": "7%"}, "dielectric constant κ": {"bar": "missed, with an error in a change of 37% (45% among films), against a bar of 15% and 90% for predicting no change", "least_change_taken_as_resolved": "57%"}, "Tauc gap": {"bar": "missed, with an error in a change of 23%, against a bar of 9% and 39% for predicting no change", "least_change_taken_as_resolved": "26%"}, "mean bond length": {"bar": "missed, with an error in a change of 2.7% among films, against a bar of 2% and 22% for predicting no change", "least_change_taken_as_resolved": "4%"}, "mean coordination number": {"bar": "missed, with an error in a change of 13% (15% among films), against a bar of 10% and 69% for predicting no change", "least_change_taken_as_resolved": "17%"}}}, "atoms_in_the_cell": {"Al": 10, "Bi": 2, "O": 69, "Ta": 18, "Ti": 3}, "density_g_per_cm3": 6.741, "youngs_modulus_gpa": 112.522, "mean_coordination": 5.364, "mean_bond_length_angstrom": 1.947, "formation_energy_ev_per_atom": -3.016, "bulk_modulus_gpa": 101.247, "shear_modulus_gpa": 42.791, "failures": [], "structure_from_the_learned_potential": {"cubic_cell_side_angstrom": 10.916, "positions_angstrom": {"Al": [[6.286, 3.535, 2.642], [0.349, 6.061, 4.832], [8.513, 4.417, 8.81], [7.133, 2.416, 10.859], [10.319, 4.12, 2.782], [9.136, 10.647, 6.931], [8.319, 6.087, 3.968], [10.784, 9.136, 4.758], [8.693, 1.787, 4.242], [4.664, 5.491, 0.264]], "Bi": [[5.498, 0.4, 8.398], [1.018, 4.613, 0.217]], "O": [[2.045, 5.558, 4.915], [7.938, 5.076, 5.566], [3.607, 2.029, 0.838], [3.142, 3.779, 7.072], [1.386, 5.986, 8.531], [1.208, 8.769, 9.025], [9.365, 1.442, 5.837], [3.405, 8.492, 4.28], [1.408, 9.932, 4.207], [1.737, 1.037, 2.456], [7.169, 8.133, 7.361], [0.487, 7.631, 4.089], [5.7, 1.876, 6.841], [7.379, 4.958, 2.955], [4.681, 0.64, 3.122], [8.325, 1.18, 10.435], [5.767, 1.973, 9.839], [2.52, 3.114, 4.059], [9.94, 5.31, 3.972], [2.066, 8.107, 6.342], [6.115, 9.499, 3.734], [0.343, 8.499, 1.596], [0.272, 2.648, 0.562], [8.574, 9.908, 8.571], [3.503, 1.108, 8.949], [3.731, 9.503, 9.597], [7.545, 10.425, 6.128], [8.1, 3.192, 7.528], [5.721, 4.756, 6.677], [7.855, 0.533, 3.484], [7.701, 7.452, 4.985], [0.683, 0.265, 10.032], [10.201, 3.926, 8.588], [3.279, 4.757, 1.164], [0.326, 3.477, 5.787], [6.084, 4.533, 1.007], [10.331, 9.441, 6.404], [7.16, 2.823, 4.399], [4.328, 5.777, 4.071], [9.941, 2.419, 3.125], [7.651, 9.681, 1.594], [3.127, 8.941, 1.337], [4.72, 9.89, 6.143], [4.67, 4.318, 9.678], [5.323, 7.046, 0.914], [9.812, 7.438, 8.665], [8.042, 6.742, 10.646], [10.625, 6.466, 6.362], [1.17, 1.896, 7.456], [7.718, 5.914, 8.27], [2.886, 1.024, 5.424], [5.38, 10.261, 0.843], [1.089, 4.385, 2.445], [2.077, 10.431, 7.251], [7.909, 3.973, 10.385], [6.728, 2.05, 1.658], [10.05, 10.912, 1.174], [9.226, 9.05, 10.654], [5.376, 7.353, 5.8], [2.367, 6.649, 2.537], [4.573, 3.421, 2.997], [2.303, 3.64, 9.641], [3.717, 6.309, 7.212], [9.827, 0.909, 8.2], [6.305, 8.609, 9.835], [8.587, 7.064, 2.314], [9.568, 9.487, 3.556], [9.534, 4.697, 1.316], [3.626, 6.511, 9.999]], "Ta": [[7.849, 5.472, 1.027], [1.904, 8.393, 2.663], [2.134, 2.748, 5.969], [3.188, 5.254, 8.646], [6.421, 9.102, 5.49], [3.015, 4.803, 3.092], [2.827, 10.015, 5.583], [6.459, 0.007, 2.41], [2.117, 10.378, 9.094], [9.317, 8.825, 1.85], [10.344, 2.563, 7.283], [9.636, 10.873, 10.047], [6.741, 3.27, 6.228], [0.488, 7.449, 7.74], [6.934, 6.331, 6.544], [4.717, 8.681, 0.162], [8.007, 8.077, 9.175], [3.467, 6.891, 5.417]], "Ti": [[0.124, 1.4, 1.792], [3.864, 2.589, 10.101], [3.441, 1.798, 2.698]]}}, "structure_relaxed_by_dft": {"cubic_cell_side_angstrom": 10.855, "positions_angstrom": {"Al": [[6.232, 3.46, 2.707], [0.326, 6.041, 4.859], [8.51, 4.529, 8.766], [6.98, 2.58, 0.062], [10.229, 4.128, 2.748], [8.993, 10.755, 6.893], [8.221, 6.092, 3.896], [10.677, 9.193, 4.685], [8.547, 1.786, 4.201], [4.795, 5.299, 0.224]], "Bi": [[5.586, 0.32, 8.432], [0.588, 4.407, 10.764]], "O": [[1.999, 5.446, 4.942], [7.84, 5.067, 5.484], [3.572, 1.96, 0.852], [3.17, 3.787, 7.077], [1.416, 5.858, 8.754], [1.573, 8.504, 9.078], [9.183, 1.576, 5.837], [3.348, 8.41, 4.248], [1.412, 9.898, 4.126], [1.67, 0.999, 2.371], [7.139, 8.19, 7.294], [0.428, 7.632, 4.155], [5.742, 1.925, 6.919], [7.198, 5.014, 2.9], [4.559, 0.511, 3.151], [8.213, 1.344, 10.439], [5.7, 1.908, 9.885], [2.407, 3.043, 3.996], [9.875, 5.334, 3.932], [1.996, 8.109, 6.286], [6.065, 9.347, 3.702], [0.365, 8.472, 1.542], [0.006, 2.391, 0.265], [8.425, 10.044, 8.547], [3.501, 1.02, 8.901], [3.934, 9.431, 9.532], [7.368, 10.509, 6.146], [8.132, 3.321, 7.501], [5.73, 4.797, 6.8], [7.725, 0.449, 3.589], [7.666, 7.458, 4.965], [0.696, 0.111, 9.897], [10.2, 4.006, 8.651], [3.425, 4.819, 1.197], [0.271, 3.501, 5.71], [6.095, 4.152, 0.952], [10.176, 9.663, 6.241], [7.041, 2.84, 4.361], [4.264, 5.711, 3.999], [9.784, 2.434, 3.095], [7.633, 9.715, 1.513], [3.219, 8.475, 1.311], [4.633, 9.843, 6.123], [4.689, 4.206, 9.589], [5.831, 6.68, 0.778], [9.944, 7.737, 8.446], [8.374, 6.754, 10.542], [10.71, 6.258, 6.487], [1.148, 1.997, 7.431], [7.853, 6.052, 8.192], [2.816, 1.058, 5.45], [5.295, 9.968, 0.919], [1.036, 4.11, 2.2], [1.974, 10.376, 7.238], [7.808, 4.102, 10.267], [6.658, 1.921, 1.753], [9.99, 0.027, 1.178], [9.233, 9.127, 10.537], [5.313, 7.307, 5.809], [2.09, 6.475, 2.617], [4.507, 3.314, 3.029], [2.318, 3.62, 9.653], [3.511, 6.336, 7.192], [9.75, 1.049, 8.174], [6.411, 8.487, 9.813], [8.483, 7.068, 2.294], [9.517, 9.487, 3.432], [9.349, 4.664, 1.337], [3.92, 6.519, 9.941]], "Ta": [[7.671, 5.558, 0.963], [1.875, 8.281, 2.635], [2.109, 2.81, 5.936], [3.246, 5.191, 8.642], [6.362, 9.103, 5.491], [2.929, 4.705, 2.991], [2.759, 9.984, 5.559], [6.375, 10.828, 2.404], [2.194, 10.25, 9.064], [9.26, 8.793, 1.752], [10.254, 2.669, 7.231], [9.544, 0.152, 10.001], [6.724, 3.312, 6.227], [0.745, 7.336, 7.741], [6.915, 6.372, 6.513], [4.792, 8.403, 0.074], [8.136, 8.096, 9.092], [3.438, 6.806, 5.331]], "Ti": [[0.05, 1.443, 1.777], [3.823, 2.471, 10.049], [3.373, 1.722, 2.702]]}}, "run_times": ["melt and quench on the learned potential PET-MAD-S 1.6 (with VASP's single points, to correct its pressure), 6 runs (98 to 102 atoms): 7,215 to 7,992 s each on 4 vCPUs (AMD EPYC).", "r²SCAN+rVV10 relaxation in VASP, 6 runs (98 to 102 atoms): 870 to 3,631 s each on 16 vCPUs (AMD EPYC).", "r²SCAN response to a field in VASP, 4 runs (98 to 102 atoms): 1,908 to 2,592 s each on 16 vCPUs (AMD EPYC).", "r²SCAN response to a field in VASP (again, by damped steps, as the Born charges had missed their sum rule) (102 atoms): 2,364 s on 16 vCPUs (AMD EPYC).", "r²SCAN+rVV10 force constants in VASP, 4 runs (98 to 102 atoms): 635 to 1,061 s each on 16 vCPUs (AMD EPYC, Intel Xeon).", "r²SCAN+rVV10 elastic constants in VASP, with no result: 955 s on 16 vCPUs (Intel Xeon).", "HSE06 levels in VASP, 4 runs (98 to 102 atoms): 212 to 256 s each on 16 vCPUs (AMD EPYC, Intel Xeon).", "r²SCAN optical spectrum in VASP, 4 runs (98 to 102 atoms): 426 to 826 s each on 16 vCPUs (AMD EPYC, Intel Xeon).", "r²SCAN+rVV10 elastic constants in VASP, 5 runs (98 to 102 atoms): 1,066 to 1,415 s each on 16 vCPUs (AMD EPYC)."]}